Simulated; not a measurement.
{"formula": "TiVO4", "space_group": "C222_1", "property": "band gap", "method": {"name": "HSE06, without phonons or spin–orbit coupling", "program": "dft", "known_error": "In our tests on seven magnetic oxides of Ti or V, HSE06's gap was 0.9 to 2.2 eV wider than the measured one."}, "notes": ["HSE06 can hold up moments and open a false gap in a compound that is really a metal, as many with one d electron or a mixed valence are.", "The remaining notes are on the crystal's structure and ground state.", "r²SCAN+U can choose the wrong magnetic order, or give one to a crystal that really has none.", "A U can give moments to a compound with one d electron that really has none, as it does the metal SrVO₃, and VO₂, whose ions really pair."], "structure": {"cell": {"a": 5.295, "b": 9.607, "c": 5.304}, "sites": [["Ti", "4a", 0.2399, 0, 0], ["V", "4b", 0, 0.2549, 0.25], ["O", "4b", 0, 0.0372, 0.25], ["O", "4b", 0, 0.4493, 0.25], ["O", "8c", 0.2451, 0.2098, 0.0144]], "relaxed_in": "r²SCAN+U (U = 1.4 eV on Ti and 1 eV on V)", "starting_structure": "a calculated one from the Materials Project"}, "values": {"band_gap_eV": 1.57, "gap_type": "direct", "valence_top_at": "Γ", "conduction_bottom_at": "Γ", "least_direct_gap_eV": 1.57, "sizes_of_the_largest_moments_within_atomic_spheres_μB": {"V": 0.8}}, "ground_state": {"method": "r²SCAN+U", "program": "dft", "energy_above_hull_meV_per_atom": 30, "band_gap_eV": 0.14, "magnetic_order": "ferromagnetic"}, "notes_on_the_results": {"notes": ["Both edges belong to the majority spin.", "The remaining notes are on the crystal's structure and ground state.", "Another structure of this formula, one from Alexandria in space group C2/m, lies 25 meV per atom below the crystal."]}, "run_times": {"this_property": ["HSE06 single point (12 atoms, 64 k-points, spin-polarised): 20 s on 16 vCPUs (AMD EPYC).", "HSE06 single point with band energies (12 atoms, 64 k-points, bands at 4 k-points, spin-polarised): 43 s on 16 vCPUs (AMD EPYC).", "Together these used 17 vCPU-minutes."]}}